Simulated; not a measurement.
{"material": "amorphous Fe₅₅B₁₉P₁₈Zr₈", "nominal_atomic_percent": {"B": 19.0, "Fe": 55.0, "P": 18.0, "Zr": 8.0}, "how_its_cells_were_made": "The learned potential PET-OMat-S 1.0 cooled 4 melts of about 100 atoms (starting temperature 2500 to 3000 K) at 70 to 84 K/ps, with its pressure corrected to DFT's, to 45% of their starting temperature, and then to 300 K in a few ps. VASP, in r²SCAN at one k-point, with collinear spin from a ferromagnetic start, then relaxed each glass's atoms and volume at 0 K. So fast a quench leaves more disorder than a real glass has, and the composition may really crystallise or unmix.", "cell": "Number 2 of 3. One cell's values scatter about the glass's.", "atoms_in_the_cell": {"B": 18, "Fe": 54, "P": 18, "Zr": 8}, "structure": {"method": "A learned potential's quench, relaxed in r²SCAN by VASP.", "cubic_cell_side_angstrom": 10.485, "positions_angstrom": {"B": [[9.56, 9.71, 9.21], [2.17, 1.6, 8.52], [3.48, 7.49, 2.68], [7.93, 9.42, 8.71], [6.63, 0.23, 9.15], [7.3, 5.13, 8.09], [7.53, 6.0, 2.57], [5.53, 1.09, 6.21], [3.63, 8.82, 3.98], [4.55, 1.27, 4.82], [4.62, 3.64, 7.29], [6.33, 0.19, 2.6], [10.1, 7.59, 3.98], [1.64, 2.24, 5.63], [7.21, 7.48, 1.8], [0.47, 6.25, 3.29], [6.33, 3.87, 7.34], [6.14, 7.87, 0.57]], "Fe": [[7.97, 3.24, 8.55], [9.68, 2.73, 3.11], [2.05, 1.28, 2.19], [4.83, 9.69, 5.4], [5.44, 8.61, 2.62], [9.17, 9.31, 7.01], [1.98, 2.54, 0.02], [2.88, 8.37, 6.19], [7.64, 7.21, 7.65], [6.7, 0.82, 4.48], [0.91, 3.96, 4.32], [6.49, 2.05, 10.31], [4.02, 8.03, 0.59], [7.85, 1.62, 1.99], [6.37, 10.04, 0.72], [2.56, 0.11, 4.93], [9.64, 5.18, 8.32], [10.25, 2.72, 9.23], [0.75, 0.48, 9.63], [2.92, 3.72, 2.02], [0.23, 7.01, 6.11], [3.08, 4.09, 5.92], [7.46, 2.13, 6.38], [4.44, 6.89, 4.47], [8.7, 0.96, 8.09], [8.25, 8.45, 0.07], [8.53, 7.78, 5.31], [7.79, 4.67, 6.14], [0.18, 9.34, 5.14], [1.36, 7.41, 1.65], [3.02, 2.45, 4.11], [5.73, 1.91, 8.06], [9.75, 7.74, 8.6], [7.82, 4.07, 2.11], [2.76, 9.37, 2.12], [2.49, 5.63, 3.41], [9.26, 6.98, 2.15], [6.74, 10.1, 7.07], [0.48, 1.18, 4.3], [1.79, 7.84, 4.05], [8.74, 0.51, 0.1], [3.47, 1.7, 6.79], [6.53, 4.96, 4.07], [2.61, 10.07, 8.06], [6.11, 8.59, 9.12], [0.77, 0.82, 7.0], [5.45, 3.12, 5.49], [9.14, 5.44, 4.02], [4.35, 0.23, 3.13], [0.0, 9.18, 0.66], [9.82, 2.64, 6.0], [1.26, 3.32, 7.32], [3.29, 3.33, 8.7], [5.57, 4.28, 9.23]], "P": [[1.35, 4.46, 9.31], [7.68, 2.99, 4.17], [5.09, 6.59, 9.73], [2.74, 5.8, 1.03], [2.21, 9.23, 10.32], [0.77, 9.77, 2.97], [6.63, 6.66, 5.46], [4.32, 3.17, 0.26], [10.06, 4.85, 6.11], [10.12, 6.81, 0.05], [8.51, 3.17, 0.23], [2.51, 6.22, 5.86], [0.89, 8.88, 7.35], [4.32, 4.42, 3.94], [4.55, 9.01, 7.6], [6.76, 8.98, 4.56], [0.01, 1.79, 1.12], [8.97, 0.52, 5.51]], "Zr": [[5.45, 2.52, 2.55], [4.9, 6.1, 7.22], [8.6, 9.57, 2.88], [5.22, 5.76, 1.79], [4.05, 0.58, 10.12], [7.72, 5.81, 10.35], [1.93, 6.97, 9.1], [0.29, 4.61, 1.36]]}}, "density": {"method": "The volume that VASP's r²SCAN gave after the learned potential's quench.", "known_error": "Against 31 measured amorphous metals it was 3% high on average, and its root-mean-square error in a change was 9%.", "g_per_cm3": 6.48}}